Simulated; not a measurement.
{"property": "core-level binding energies and their shifts (XPS)", "surface": "dried amorphous SiO₂, with strained, exposed Si and 1.4 free OH per nm²", "species": "MeCHO (acetaldehyde), adsorbed whole. Its O is bonded to 1 Si of the surface.", "structure_from": "r²SCAN+rVV10 in our DFT code relaxed it, after a search with a learned potential. It's the lowest structure found in which the adsorbate stays whole, but the search also met a lower product of a reaction.", "series": ["Core levels after adsorption of aldehydes and ketones on dried amorphous SiO₂, with strained, exposed Si and 1.4 free OH per nm², changing the groups on the carbonyl", "Core levels after adsorption of MeCHO on amorphous SiO₂, changing how the surface is ended"], "slab": "The slab was cut from a glass that the learned potential PET-MAD-S 1.6 quenched from the melt, and that r²SCAN+rVV10 relaxed to zero stress. Its lower part is held, and the cut bonds there are capped with H or OH. That potential chose which silanols to condense, and annealed the top, and r²SCAN+rVV10 then chose among several forms. Here its cell has 59 O, 29 Si, 12 H and 2 C in all, on 1.45 nm², which makes 0.69 of the added species per nm². This is one patch of 1.5 nm² of one glass, whose sites differ from each other and from other patches'. It has strained small rings, and hollows about 5 Å deep. Its two silanols are a vicinal pair, with no hydrogen bond. One top Si is strongly flattened, and may be unusually reactive. The clean face is metastable, as a rearranged form of a slab of 95 atoms lies about 2.4 eV lower in r²SCAN+rVV10.", "definition": "A binding energy is the energy that takes one electron out of that atom's core shell, with the other electrons relaxed and the nuclei held, as in the main line of an X-ray photoelectron spectrum (XPS). It counts from the clean face's vacuum level, with the substrate's own lines held where they are on the clean face, as spectra are aligned in practice. A measured spectrum counts from the sample's Fermi level, and so lies several eV lower, so it's the distances between the lines here, the substrate's included, that compare with one. A shift is this line less the other, so that a positive one is a higher binding energy. Its initial-state part is the change in the depth of the shell's Kohn–Sham level without a hole, and its final-state part is the rest, which is negative where the hole is better screened. Satellites, multiplets and vibrations are left out.", "method": "Plane-wave PAW DFT in VASP 6.6.1, in r²SCAN, HSE06 and PBEsol, all on that one structure, with a cutoff of 450 eV, real-space projectors, Gaussian smearing of 0.05 eV, the Γ point, and the Coulomb kernel cut off across the vacuum. The PAW files are O, Si_GW, H and C. Each energy is the difference of two self-consistent total energies, with and without the hole (ΔSCF). The hole is spherical and has no spin, and the rest of the core is frozen. The runs have no spin. The electron leaves the slab. Our own classical correction turns the thin slab, with a hole in every cell, into a thick solid with one hole. It treats the hole as a charge in a layered dielectric (after Komsa and Pasquarello, Phys. Rev. Lett. 110, 095505, 2013), whose permittivity is the slab's own answer to a field in r²SCAN. With a hole the bands' fillings are held, with few or no empty bands, so VASP's warnings of too few bands and of their order are expected. The energy is minimised until a step gains under 3 meV, or for at most 16 steps (twice, if those still gain over 30), in PBEsol from the ground state's orbitals, and then in each other functional from the last one's. That aims at the state which grows out of the ground state, though where the hole pulls an empty level down, electrons can drift into it. Charges are Bader's, from critic2, and count the hole's own. They're only a rough guide to a shift, since a hole makes its atom's basin swell, and the border between two atoms of one element moves easily. So a species' gain of Bader electrons overstates what the hole draws from the slab, most of all where its atom is bonded to the surface. A bond here is a distance within about 0.4 Å of the sum of two covalent radii.", "scale": "The calculation gives only differences, so each functional is made to match one measured line of each element, which no shift depends on: O 1s at 539.9 eV in H2O gas (as given by Ozaki et al., 2016); C 1s at 290.84 eV in CH4 gas (as given by Wang and Chong, 2025); Si 2p3/2 at 107.1 eV in SiH4 gas (our estimate from the 107.3 eV that Ozaki et al., 2016 give for Si 2p, which we take for the doublet's centre).", "known_errors": "Our lab check was on OH, water and small molecules on oxides, half of them on TiO₂. r²SCAN missed 14 measured shifts between two lines of one element in one sample by 0.30 eV on average, or 11% of their mean size (HSE06 by 0.31 eV and PBEsol by 0.29 eV), and by 1.1 at most, and had the right sign in 14 of the 14 of 0.2 eV or more. It missed 4 distances between lines of unlike elements by 0.34 eV on average, or 0.16% (HSE06 by 0.26 eV and PBEsol by 0.53 eV), and by 0.5 at most. That met our own marks. It had no case like this one, with such a species on this sort of substrate, so these values' errors may be larger. On the molecules by which we chose the PAW files, r²SCAN's shifts differed on average from those of all-electron PySCF, whose whole core relaxes, by 0.03 eV for O (2%; 8 molecules; 0.05 eV in the final-state part alone), 0.05 eV for C (1%; 10 molecules; 0.03 eV in the final-state part alone) and 0.18 eV for Si (7%; 6 molecules; 0.11 eV in the final-state part alone). In tests on a few insulators and semiconductors, a line moved by 0.03 eV on average and 0.16 at most with the holes twice as far apart, at the same coverage (21 holes, in PBEsol); by 0.03 eV on average and 0.10 at most with a thicker slab (9 holes, in PBEsol); by 0.01 eV on average and 0.08 at most with a finer k-mesh (15 holes, in PBEsol); by 0.03 eV on average and 0.13 at most with a cutoff of 600 eV and exact projectors (9 holes, in r²SCAN). Between our thin slabs of one compound, the distance of the substrate's own lines from each other varies by up to about 0.4 eV (0.7 in SrTiO₃). No shift of a surface species from a free molecule was checked against measurements, and such a one also has the error of the face's vacuum level. The lines are for this coverage, and include the field of the species in the other cells. In three PBEsol tests outside metals, a quarter of the coverage moved a line by 0.14 to 0.37 eV, or 14 to 27% of the species' change to the vacuum level. A line also depends on its structure: bonds 0.02 Å shorter moved one molecule's Hf 4f by 0.22 eV.", "substrate": {"about": "Its own lines are of a hole on one atom near the clean slab's middle, which is only 5 Å under its outermost atoms, moved by their initial-state shifts to the mean of that element's atoms there.", "binding_energy_eV": {"Si 2p3/2": {"r²SCAN": 108.81, "HSE06": 108.85, "PBEsol": 108.57}, "O 1s": {"r²SCAN": 538.17, "HSE06": 538.16, "PBEsol": 538.18}}, "standard_deviation_of_those_atoms'_levels_in_r²SCAN_eV": {"Si": 0.18, "O": 0.16}, "electronic_permittivity_in_the_slab's_middle_in_r²SCAN": 2.3, "change_of_the_vacuum_level_from_the_clean_face's_in_r²SCAN_eV": -1.05}, "lines": [{"line": "O 1s", "atom": "O1", "which_is": "O in MeCHO, bonded to C, and to Si of the surface", "atoms_like_it_with_itself": 1, "bond_lengths_ang": {"C": [1.24], "surface Si": [1.84]}, "height_over_the_clean_face's_outermost_heavy_atom_ang": 0.2, "doubt": "Its energy was slow to settle, probably as electrons drifted into a level that the hole pulls down. So every functional's value may include some or all of that transfer, and a measured line may be split, or lie higher. ", "binding_energy_eV": {"r²SCAN": 540.64, "HSE06": 540.74, "PBEsol": 540.64}, "shifts": [{"from": "the substrate's own line", "eV": {"r²SCAN": 2.47, "HSE06": 2.58, "PBEsol": 2.46}, "initial-state_part_in_r²SCAN_eV": 2.65, "final-state_part_in_r²SCAN_eV": -0.18}, {"from": "free MeCHO's O bonded to C", "eV": {"r²SCAN": 2.19, "HSE06": 2.28, "PBEsol": 2.07}, "initial-state_part_in_r²SCAN_eV": 3.48, "final-state_part_in_r²SCAN_eV": -1.29}], "in_r²SCAN": {"bader_charge_without_and_with_the_hole_e": [-1.26, -0.75], "species'_gain_of_bader_electrons_with_the_hole": 0.26, "correction_for_the_hole's_images_already_included_eV": 2.29}}, {"line": "C 1s", "atom": "C2", "which_is": "C in MeCHO, bonded to H, O and C", "atoms_like_it_with_itself": 1, "bond_lengths_ang": {"H": [1.1], "O": [1.24], "C": [1.46]}, "height_over_the_clean_face's_outermost_heavy_atom_ang": 0.9, "rerun": "So r²SCAN and HSE06 were run again from r²SCAN's own ground state, which stops sooner, with less of that transfer, and those are the values here. Where a transfer is real, the first value may be the better one. PBEsol's correction for the images takes the new dipole too. At first r²SCAN gave 294.49 eV.", "doubt": "Its energy was slow to settle, probably as electrons drifted into a level that the hole pulls down. So every functional's value may include some or all of that transfer, and a measured line may be split, or lie higher. ", "binding_energy_eV": {"r²SCAN": 294.68, "HSE06": 295.3, "PBEsol": 294.33}, "shifts": [{"from": "free MeCHO's C bonded to H, O and C", "eV": {"r²SCAN": 0.62, "HSE06": 1.13, "PBEsol": 0.3}, "initial-state_part_in_r²SCAN_eV": 2.86, "final-state_part_in_r²SCAN_eV": -2.24}], "in_r²SCAN": {"bader_charge_without_and_with_the_hole_e": [0.87, -0.11], "species'_gain_of_bader_electrons_with_the_hole": 0.61, "correction_for_the_hole's_images_already_included_eV": 2.2}}, {"line": "C 1s", "atom": "C3", "which_is": "C in MeCHO, bonded to 3 H and C", "atoms_like_it_with_itself": 1, "bond_lengths_ang": {"H": [1.09, 1.09, 1.1], "C": [1.46]}, "height_over_the_clean_face's_outermost_heavy_atom_ang": 0.5, "doubt": "Its energy was slow to settle, probably as electrons drifted into a level that the hole pulls down. So every functional's value may include some or all of that transfer, and a measured line may be split, or lie higher. ", "binding_energy_eV": {"r²SCAN": 292.03, "HSE06": 292.1, "PBEsol": 291.93}, "shifts": [{"from": "free MeCHO's C bonded to 3 H and C", "eV": {"r²SCAN": 0.55, "HSE06": 0.6, "PBEsol": 0.45}, "initial-state_part_in_r²SCAN_eV": 1.48, "final-state_part_in_r²SCAN_eV": -0.93}], "in_r²SCAN": {"bader_charge_without_and_with_the_hole_e": [-0.08, -1.18], "species'_gain_of_bader_electrons_with_the_hole": 0.14, "correction_for_the_hole's_images_already_included_eV": 2.35}}, {"line": "Si 2p3/2", "atom": "Si4", "which_is": "surface Si bonded to 4 O, and to O of the species", "atoms_like_it_with_itself": 1, "bond_lengths_ang": {"O": [1.69, 1.71, 1.74, 1.74], "species O": [1.84]}, "height_over_the_clean_face's_outermost_heavy_atom_ang": -1.5, "binding_energy_eV": {"r²SCAN": 109.57, "HSE06": 109.66, "PBEsol": 109.29}, "shifts": [{"from": "the substrate's own line", "eV": {"r²SCAN": 0.76, "HSE06": 0.81, "PBEsol": 0.72}, "initial-state_part_in_r²SCAN_eV": 0.96, "final-state_part_in_r²SCAN_eV": -0.2}], "in_r²SCAN": {"bader_charge_without_and_with_the_hole_e": [3.23, 3.35], "correction_for_the_hole's_images_already_included_eV": 2.16}}], "agreement_of_the_functionals": {"shifts_whose_sign_they_agree_on": 5, "shifts_whose_sign_they_disagree_on": 0, "their_mean_span": "0.28 eV, or 21% of the shifts' mean size"}, "clean_face's_top_atoms'_binding_energies_in_r²SCAN_eV": ["O bonded to H and Si, 0.3 Å deep: 538.64", "Si bonded to 4 O, 1.1 Å deep: 109.34", "O bonded to 2 Si, 1.6 Å deep: 537.91"], "structure": {"about": "In Å, with z along the outward normal. The atoms with lines are numbered, and the rest of the species and the slab's nearest atoms follow.", "cell_ang": [[12.048, 0.0, 0.0], [-0.184, 12.041, 0.0], [0.0, 0.0, 22.0]], "atoms": ["O1 0.00 0.00 0.00", "C2 0.05 -1.03 0.69", "C3 -0.47 -2.35 0.36", "Si4 -0.70 0.23 -1.69", "H 0.40 -2.96 0.08", "H -1.18 -2.36 -0.46", "H -0.87 -2.82 1.27", "H 0.57 -0.91 1.64", "O 0.31 1.22 -2.62", "O -1.40 1.67 -1.10", "O 0.26 -1.14 -2.17", "O -2.21 -0.61 -1.57", "O 2.18 -4.50 -0.72", "O -2.02 0.70 -4.07", "Si -2.73 2.48 -1.46", "Si 0.39 1.95 -4.04", "Si -3.82 -0.22 -1.76", "Si 1.44 -1.61 -3.18", "O 2.39 -2.79 -2.58", "O -2.50 -5.43 -0.50", "O -1.85 -1.93 -3.98", "Si 1.47 -5.96 -1.14", "O -0.13 -6.21 -0.95", "O -3.94 1.33 -1.19", "Si 3.33 -3.74 -1.67", "Si -2.80 -0.69 -4.37"]}, "run_times": ["the ground state of a slab in VASP, in PBEsol and then r²SCAN and then HSE06, with its answer to a field (102 atoms): 618 s on 16 vCPUs (Intel Xeon).", "a core hole of a slab in VASP, in PBEsol and then r²SCAN and then HSE06, 4 runs (102 atoms): 537 to 1,204 s each on 16 vCPUs (AMD EPYC, Intel Xeon).", "a core hole of a slab in VASP, in r²SCAN and then HSE06 (102 atoms): 906 s on 16 vCPUs (AMD EPYC)."]}